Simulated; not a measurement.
{"formula": "WMnPt6", "space_group": "P4/mmm", "property": "relaxed structure and formation energy", "method": {"name": "r²SCAN", "program": "our DFT code", "known_error": "On magnetic metals in our tests, it missed measured formation enthalpies by 0.08 eV per atom and volumes by 2% on average. Its competing phases and elements may have used any of our builds. Put on one zero, their energies agreed within 0.13 meV per atom in nine of ten, but about one magnetic run in fifty ended in another state."}, "notes": ["A learned potential took the relaxation's first steps, and DFT finished it. No distortion of lower symmetry was looked for, except any that an order of spins or orbitals brings, so the crystal may be unstable against one.", "The values with spin–orbit coupling rest on a further run, with no atom moved and the spins started along c. All the others leave it out. In our tests on six compounds, our DFT code and VASP differed by 0.01 eV per atom on average in the coupling's effect on the formation energy.", "The hull is built from a list of measured and predicted phases of these elements, in the same method. Most of those were relaxed by a learned potential and then loosely by DFT, which in a few left the potential's cell as it was.", "In our tests the cohesive energies of 22 transition metals missed by 0.4 eV per atom on average, and a compound carries its elements' errors in proportion.", "The states at the Fermi level are averaged over about 0.1 eV.", "A label such as Pt1 counts that element's sites, in the structure's order.", "The formation energy is relative to bcc W, antiferromagnetic δ-Mn (lower in r²SCAN than its usual form) and fcc Pt.", "Our list of phases has no other structure of this formula, so none was compared.", "r²SCAN can give a metal moments that are too large, or that the real one lacks, and can choose the wrong order."], "values": {"formation_energy_eV_per_atom": -0.398, "energy_above_hull_meV_per_atom": 11, "cohesive_energy_eV_per_atom": 6.06, "band_gap_eV": 0.0, "states_at_fermi_level_per_eV_per_atom": 0.51, "unenhanced_sommerfeld_coefficient_mJ_per_K2_per_mol_of_atoms": 1.2, "density_g_per_cm3": 19.27, "volume_Å3_per_atom": 15.18, "magnetic_order": "antiferromagnetic", "kind_of_order_is_decided_in_this_method": true, "net_moment_μB_per_formula_unit": 0.0, "formation_energy_with_spin_orbit_eV_per_atom": -0.377, "band_gap_with_spin_orbit_eV": 0.0, "states_at_fermi_level_with_spin_orbit_per_eV_per_atom": 0.45, "dimensions_of_bonding": 3, "is_polar": false, "nearest_neighbours_Å": {"Pt–Pt": 2.74, "W–Pt": 2.74, "Mn–Pt": 2.78}, "neighbours": {"W": "12 Pt (8 at 2.74 and 4 at 2.78 Å) [cuboctahedron]", "Mn": "12 Pt (4 at 2.78 and 8 at 2.82 Å) [cuboctahedron]", "Pt1": "8 Pt at 2.74 Å and 4 W at 2.78 Å [cuboctahedron]", "Pt2": "4 Mn at 2.78 Å and 8 Pt at 2.82 Å [cuboctahedron]", "Pt3": "2 W at 2.74 Å, 8 Pt (2 at 2.74, 4 at 2.78 and 2 at 2.82 Å) and 2 Mn at 2.82 Å [cuboctahedron]"}, "shortest_distances_of_other_pairs_Å": {"W–Mn": 3.92, "W–W": 3.94, "Mn–Mn": 3.94}, "lowest_mixture_of_other_formulas": [{"formula": "MnPt3", "space_group": "Pm-3m", "share_of_atoms": 0.5, "formation_energy_eV_per_atom": -0.515, "structure_is_from": "the Materials Project"}, {"formula": "WPt4", "space_group": "I4/m", "share_of_atoms": 0.312, "formation_energy_eV_per_atom": -0.276, "structure_is_by_analogy": true}, {"formula": "WPt2", "space_group": "Immm", "share_of_atoms": 0.188, "formation_energy_eV_per_atom": -0.348, "structure_is_from": "the Materials Project"}], "energy_above_that_mixture_meV_per_atom": 11}, "structure": {"cell": {"a": 3.936, "c": 7.84}, "sites": [["W", "1a", 0, 0, 0], ["Mn", "1b", 0, 0, 0.5], ["Pt", "1c", 0.5, 0.5, 0], ["Pt", "1d", 0.5, 0.5, 0.5], ["Pt", "4i", 0, 0.5, 0.2433]], "relaxed_in": "r²SCAN", "before_relaxation": {"source": "a calculated one, made by putting other elements into a structure from the Materials Project or the Crystallography Open Database and relaxing it with the learned potential PET-OMat", "space_group": "P4/mmm", "cell": {"a": 3.962, "c": 7.878}, "sites": [["W", "1a", 0, 0, 0], ["Mn", "1b", 0, 0, 0.5], ["Pt", "1c", 0.5, 0.5, 0], ["Pt", "1d", 0.5, 0.5, 0.5], ["Pt", "4i", 0, 0.5, 0.2444]]}}, "run_times": {"relaxation_and_ground_state": ["Our DFT code, r²SCAN single point, 10 runs (spin-polarised): from 7 s (8 atoms, 64 k-points) to 28 s (8 atoms, 800 k-points) on 4 vCPUs (AMD EPYC), summing to 3.2 min.", "Our DFT code, r²SCAN single point, 4 runs (16 atoms, spin-polarised): from 10 s (200 k-points, light settings) to 39 s (400 k-points) on 16 vCPUs (AMD EPYC), summing to 79 s.", "Our DFT code, r²SCAN relaxation, 5 runs (spin-polarised, 4 steps): from 9 s (8 atoms, 294 k-points) to 37 s (16 atoms, 400 k-points) on 16 vCPUs (AMD EPYC), summing to 1.8 min.", "Our DFT code, r²SCAN single point with band energies (16 atoms, 400 k-points, bands at 164 k-points, spin-polarised): 53 s on 16 vCPUs (AMD EPYC).", "Our DFT code, r²SCAN single point with density of states (16 atoms, 72 k-points, 576-point k-mesh for the density of states, spin-polarised): 25 s on 16 vCPUs (AMD EPYC).", "Our DFT code, r²SCAN+SOC single point with density of states (16 atoms, 72 k-points, 576-point k-mesh for the density of states): 71 s on 16 vCPUs (AMD EPYC).", "Together these used 1.7 vCPU-hours."]}}